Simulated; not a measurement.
{"formula": "Sr2GeO4", "space_group": "P2_1/c", "property": "Seebeck coefficient against doping and temperature", "of": {"carriers": "holes"}, "method": {"name": "Boltzmann equation at a constant relaxation time, on HSE06's bands with spin–orbit coupling, as our own script fitted them to its levels and r²SCAN's", "program": "The DFT code and BoltzTraP2 26.3.1", "known_error": "In our only tests with gaps over 1 eV in r²SCAN, on three oxides and TiCoSb, whose gaps reach 2.2 eV, it fell short of all 14 measured coefficients, typically by a third. Our checks add no k-points between the lines that a note describes, so a value can occasionally be off by several times what they show, above all where many bands cross near an edge, as in a supercell."}, "notes": ["Each mass is that of one parabolic band with as many holes and the same conductivity or Seebeck coefficient.", "The values without an axis are for grains of all orientations side by side. In so low a symmetry the axes are the conductivity's principal ones, which are found anew at each doping and temperature.", "While one sign of carrier conducts, the coefficient depends on how the relaxation time changes with energy, and not on its length. The second set of values has scattering in proportion to the density of states, which in doped crystals missed measurements by more, nearly always falling short, and sometimes had the wrong sign.", "Doping only moves the Fermi level in the static crystal's bands, which is crude at 10²¹ per cm³. Phonon drag and polarons are left out, and whether the crystal can be so doped or so heated isn't calculated.", "The remaining notes are on the crystal's structure and ground state.", "The gap in r²SCAN is typically 20 to 30% too narrow, by our tests."], "caution": "Some of these results are doubtful; see the notes after them.", "values": {"net_doping_per_cm3": [1e+18, 1e+19, 1e+20, 1e+21], "seebeck_coefficient_microvolt_per_K": {"300 K": [780, 582, 382, 179], "600 K": [807, 609, 410, 208], "900 K": [843, 644, 446, 248]}, "seebeck_coefficient_with_scattering_by_density_of_states_microvolt_per_K": {"300 K": [788, 589, 391, 191], "600 K": [830, 632, 433, 234], "900 K": [864, 666, 467, 269]}, "seebeck_coefficient_by_axis_microvolt_per_K": {"best conducting": {"300 K": [782, 584, 385, 182], "600 K": [802, 604, 405, 201], "900 K": [827, 628, 430, 230]}, "second": {"300 K": [768, 570, 370, 165], "600 K": [788, 589, 390, 185], "900 K": [813, 614, 415, 215]}, "third": {"300 K": [805, 607, 407, 201], "600 K": [880, 681, 483, 288], "900 K": [null, null, null, null]}}, "conductivity_over_relaxation_time_1e18_per_ohm_m_s": {"300 K": [0.0025, 0.025, 0.25, 2.4], "600 K": [0.0018, 0.018, 0.18, 1.7], "900 K": [0.0014, 0.014, 0.14, 1.4]}, "conductivity_over_relaxation_time_by_axis_1e18_per_ohm_m_s": {"best conducting": {"300 K": [0.0048, 0.047, 0.47, 4.5], "600 K": [0.0034, 0.034, 0.34, 3.1], "900 K": [0.0026, 0.026, 0.26, 2.4]}, "second": {"300 K": [0.0022, 0.022, 0.21, 2.0], "600 K": [0.0014, 0.014, 0.14, 1.2], "900 K": [0.00099, 0.0099, 0.098, 0.9]}, "third": {"300 K": [0.00061, 0.0062, 0.062, 0.62], "600 K": [0.0006, 0.006, 0.06, 0.6], "900 K": [null, null, null, null]}}, "fermi_level_below_the_valence_band_top_eV": {"300 K": [-0.19, -0.13, -0.07, 0.0], "600 K": [-0.41, -0.29, -0.17, -0.05], "900 K": [-0.65, -0.47, -0.29, -0.1]}, "conductivity_mass_in_electron_masses": {"300 K": [11, 11, 11, 12], "600 K": [16, 16, 16, 17], "900 K": [19, 19, 20, 21]}, "seebeck_mass_in_electron_masses": {"300 K": [9.2, 9.2, 9.1, 8.0], "600 K": [5.7, 5.7, 5.6, 5.1], "900 K": [5.0, 5.0, 5.0, 4.8]}, "highest_power_factor_over_relaxation_time_1e10_W_per_m_K2_s": {"300 K": 7.6, "600 K": 7.2, "900 K": 8.4}, "doping_at_that_power_factor_per_cm3": {"300 K": 8e+20, "600 K": 1e+21, "900 K": 1e+21}, "seebeck_coefficient_at_that_power_factor_microvolt_per_K": {"300 K": 196, "600 K": 208, "900 K": 248}, "gap_of_these_bands_eV": 5.52}, "structure": {"cell": {"a": 5.843, "b": 7.218, "c": 11.095, "beta": 116.92}, "sites": [["Sr", "4e", 0.0193, 0.0028, 0.3002], ["Sr", "4e", 0.2994, 0.6535, 0.571], ["Ge", "4e", 0.347, 0.217, 0.5821], ["O", "4e", 0.1437, 0.1693, 0.1379], ["O", "4e", 0.2653, 0.1709, 0.9253], ["O", "4e", 0.2754, 0.5176, 0.061], ["O", "4e", 0.3268, 0.7472, 0.3081]], "relaxed_in": "r²SCAN", "starting_structure": "a calculated one from the Materials Project"}, "ground_state": {"method": "r²SCAN", "program": "dft", "energy_above_hull_meV_per_atom": 0, "magnetic_order": "none"}, "notes_on_the_results": {"notes": ["The holes are so heavy that they may hop rather than move in bands, which the calculation assumes.", "The bands are r²SCAN's, corrected by a fit to HSE06's own levels at 36 k-points. Near the edges the fit misses a point that is left out of it by about 2 meV, on average.", "The bands have a gap of 5.52 eV, against a gap of 4.50 eV in r²SCAN with spin–orbit coupling.", "Within 0.3 eV of their top, the valence bands have maxima at Γ (one valley), at the zone-boundary point k = (0, 0, 0.5) (one valley), at the zone-boundary point k = (0.5, 0, 0) (one valley, 0.19 eV lower) and at the zone-boundary point k = (0.5, 0.5, 0) (one valley, 0.23 eV lower). Here k is in the reciprocal axes of the conventional cell. Valleys with a barrier of under 15 meV between them count as one. Where two bands cross, the interpolation can make the crossing look like a valley.", "The sums count the calculated bands' states within 1.2 eV of the band edges, with BoltzTraP2's limit on the Fermi function's argument (fd._FD_XMAX) set to 60. For the second set, our script finds the mean squared velocity at each energy in bins of 0.005 meV, on up to eight randomly shifted k-meshes.", "BoltzTraP2 interpolated the bands from 354 k-points that symmetry leaves distinct, and misses further points near the edges by about 1 meV. The crystal's lattice planes lie up to 9.9 Å apart, so each k-point near a band edge was put on a line of 12 across the zone, at right angles to those planes. As a check, the sums were repeated with lines of half as many, and with a Fourier series that is smoother from one line to the next, each time with other random shifts. That changes the given tables of Seebeck coefficients and conductivities by 5% or less, with a coefficient's size taken as at least 86 μV/K and at most 500. Any that it changes by over 5%, or doesn't give, is null, as is an axis's coefficient wherever its conductivity is. So is any mass or power factor that rests on one, or itself changes by over 10%, or whose best doping isn't settled.", "The highest power factor is sought among the dopings of 10¹⁷ to 10²¹ per cm³ that give the coefficient the carriers' own sign, and leave the Fermi level within 0.5 eV of the gap. At 600 and 900 K it is still rising at one of those limits."]}, "run_times": {"this_property": ["r²SCAN+SOC single point with band energies, 9 runs (28 atoms, 24 k-points): from 22 s (bands at 6 k-points) to 2.2 min (bands at 58 k-points) on 16 vCPUs, summing to 10 min.", "Gaussian-process model of a hybrid's correction to the bands, 3 runs: 1 s each on 4 vCPUs (AMD EPYC), summing to 3 s.", "HSE06+SOC single point with band energies, 5 runs (28 atoms, 12 k-points, bands at 6 k-points, light settings): 1.8 to 2.8 min each on 32 vCPUs, summing to 11 min.", "BoltzTraP2, band interpolation and Boltzmann transport, 3 runs (28 atoms, 24 bands): from 25 s to 29 s (both of those: 354 irreducible k-points) on 4 vCPUs (AMD EPYC), summing to 79 s.", "BoltzTraP2, band interpolation and search for valleys (28 atoms, 24 bands, 128 irreducible k-points): 2 s on 4 vCPUs (AMD EPYC).", "Together these used 8.8 vCPU-hours."]}}